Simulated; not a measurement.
{"formula": "MnFe5(PO4)6", "space_group": "P1", "property": "orbital make-up of the electronic states", "method": {"name": "r²SCAN+U (U = 1.7 eV on Mn and 2.5 eV on Fe), with Löwdin's projections of the states", "program": "our DFT code", "known_error": "In our tests on eleven compounds of Cr to Ni, VASP's U, which acts on other orbitals than our DFT code's, gave the d states 1 to 9 points more of the valence edge, in one made the lowest empty state another band's, and moved the d states' centre up by up to 0.4 eV and the anion's p down by up to 0.6 in the five where those were compared, while another choice of orbitals often changes a share by 10 to 60% of itself."}, "notes": ["Our DFT code projects the states on free atoms' orbitals, made orthogonal by Löwdin's method, and our own script averages over energy, so counts and shares are approximate.", "A shell's centre is the mean energy of the middle 80% of its filled states, over all its element's atoms, and its marks are the means around their 10% and 90% points. Its count includes its share of the bonds, so a formally empty shell has one too.", "What a shell has below the lowest energy that is counted, as in the 2s bands of N, O and F, is left out, so its count can be short.", "Energies are from the valence-band top, and states are counted down to −12 eV. A shell may have gaps between its marks, so its centre is a mean and needn't be a level. Weight in a distant band can pull a mark far out, and the centre too.", "The U lowers the filled states of the shell that it acts on and raises the empty ones, so these figures depend on its size.", "The shares of the highest filled and the lowest empty state are means over any states that are degenerate with them. Those within 0.3 eV can differ, since a flatter band nearby can outweigh that state.", "The rest of the states lies in shells that aren't named, such as most elements' outer s, or in no orbital, as between the atoms. Most metals' empty p shells aren't projected on, so their neighbours' counts and shares take in part of that weight.", "The remaining notes are on the crystal's structure and ground state.", "In our tests on oxides, the gap in r²SCAN with a U missed measured ones by 0.5 eV on average, and was about as often too wide as too narrow.", "r²SCAN+U can choose the wrong magnetic order, or give one to a crystal that really has none.", "With a U, an order of the d orbitals can distort a crystal far more than it really does."], "caution": "The crystal's structure or ground state is in some doubt; see the notes after the results.", "values": {"filled_shells": {"Mn 3d": {"electrons_per_atom": 4.9, "centre_eV": -3.66, "lower_mark_eV": -6.7, "upper_mark_eV": -0.7}, "Fe 3d": {"electrons_per_atom": 5.6, "centre_eV": -6.65, "lower_mark_eV": -8.6, "upper_mark_eV": -2.7}, "P 3p": {"electrons_per_atom": 1.0, "centre_eV": -5.85, "lower_mark_eV": -8.0, "upper_mark_eV": -3.0}, "O 2p": {"electrons_per_atom": 5.1, "centre_eV": -3.67, "lower_mark_eV": -7.7, "upper_mark_eV": -1.2}}, "shares_within_0.3_eV_of_the_valence_band_top_percent": {"O 2p": 49, "Mn 3d": 39, "Fe 3d": 4, "P 3p": 1, "the rest": 6}, "shares_within_0.3_eV_of_the_conduction_band_bottom_percent": {"Fe 3d": 82, "O 2p": 9, "Mn 3d": 6, "the rest": 2}, "shares_of_the_highest_filled_state_percent": {"O 2p": 53, "Mn 3d": 39, "Fe 3d": 2, "P 3p": 1, "the rest": 5}, "shares_of_the_lowest_empty_state_percent": {"Fe 3d": 89, "O 2p": 8, "Mn 3d": 1, "the rest": 1}, "other_spins_edge_below_the_valence_band_top_eV": 0.72, "other_spins_edge_above_the_conduction_band_bottom_eV": 0.05, "top_and_bottom_have_opposite_spins": false}, "structure": {"cell": {"a": 8.272, "b": 8.349, "c": 8.423, "alpha": 61.23, "beta": 61.96, "gamma": 61.99}, "sites": [["Mn", "1a", 0, 0, 0], ["Fe", "1a", 0.2145, 0.2061, 0.2064], ["Fe", "1a", 0.3604, 0.3541, 0.3542], ["Fe", "1a", 0.5099, 0.4986, 0.4995], ["Fe", "1a", 0.7128, 0.7086, 0.7062], ["Fe", "1a", 0.8638, 0.8519, 0.8483], ["P", "1a", 0.1115, 0.3987, 0.8069], ["P", "1a", 0.3126, 0.8991, 0.5994], ["P", "1a", 0.4048, 0.808, 0.1016], ["P", "1a", 0.612, 0.3062, 0.904], ["P", "1a", 0.8089, 0.1044, 0.4035], ["P", "1a", 0.9114, 0.6057, 0.3059], ["O", "1a", 0.0393, 0.2401, 0.8516], ["O", "1a", 0.108, 0.9084, 0.7473], ["O", "1a", 0.1144, 0.4507, 0.2901], ["O", "1a", 0.1872, 0.3568, 0.9593], ["O", "1a", 0.2477, 0.8529, 0.0277], ["O", "1a", 0.2635, 0.4157, 0.6045], ["O", "1a", 0.3001, 0.104, 0.4466], ["O", "1a", 0.3624, 0.9614, 0.1751], ["O", "1a", 0.3646, 0.7462, 0.5208], ["O", "1a", 0.4183, 0.6039, 0.257], ["O", "1a", 0.457, 0.2894, 0.1044], ["O", "1a", 0.4633, 0.8549, 0.6807], ["O", "1a", 0.5422, 0.3493, 0.7465], ["O", "1a", 0.6051, 0.2612, 0.4212], ["O", "1a", 0.6085, 0.7942, 0.9484], ["O", "1a", 0.686, 0.4606, 0.863], ["O", "1a", 0.7565, 0.5345, 0.3401], ["O", "1a", 0.7701, 0.1032, 0.9169], ["O", "1a", 0.7965, 0.9487, 0.6075], ["O", "1a", 0.843, 0.0312, 0.2564], ["O", "1a", 0.8664, 0.6722, 0.4642], ["O", "1a", 0.9267, 0.7656, 0.1033], ["O", "1a", 0.9547, 0.6008, 0.7941], ["O", "1a", 0.9658, 0.1791, 0.3588]], "relaxed_in": "r²SCAN+U (U = 1.7 eV on Mn and 2.5 eV on Fe)", "starting_structure": "a calculated one from the Alexandria database"}, "ground_state": {"method": "r²SCAN+U", "program": "our DFT code", "energy_above_hull_meV_per_atom": 49, "magnetic_order": "ferrimagnetic"}, "notes_on_the_results": {"notes": ["The remaining notes are on the crystal's structure and ground state.", "The crystal's relaxation began in space group R3 with 36 atoms in the primitive cell, and didn't keep that symmetry.", "The electrons with a U may settle in several states, and this is the lowest that a search found in this cell."]}, "run_times": {"this_property": ["Our DFT code, r²SCAN+U single point with density of states (36 atoms, 4×4×4 k-mesh, 8×8×8 k-mesh for the density of states, spin-polarised): 11 min on 16 vCPUs (AMD EPYC)."]}}